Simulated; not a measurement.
{"formula": "C16H12FNO5S", "space_group": "P-1", "property": "relaxed structure and formation energy", "method": {"name": "r²SCAN+rVV10", "program": "dft", "known_error": "On molecular and organic crystals with hydrogen in our tests, none with a Hubbard U, it put 14 formation energies 0.1 eV per atom below their measured enthalpies, and made volumes 5% too small, on average. Its competing phases and elements may have used any of our builds. Put on one zero, their energies agreed within 0.13 meV per atom in nine of ten, but about one magnetic run in fifty ended in another state."}, "notes": ["DFT took every step of the relaxation. No distortion of lower symmetry was looked for, except any that an order of spins or orbitals brings, so the crystal may be unstable against one.", "The hull is built from a list of measured and predicted phases of these elements, in the same method. Most of those were relaxed by a learned potential and then loosely by DFT, which in a few left the potential's cell as it was.", "The formation energy leaves out zero-point energy, which matters with so much hydrogen.", "The cohesive energy is relative to free atoms, and not to free molecules.", "An organic compound can lie far above the hull and still keep, since its bonds change only over high barriers.", "The groups are judged by their atoms' distances, and leave out bonds to metals.", "A label such as C1 counts that element's sites, in the structure's order.", "The formation energy is relative to graphite, H₂ molecules, O₂ molecules, N₂ molecules, orthorhombic S₈ and F₂ molecules.", "Our list of phases has no other structure of this formula, so none was compared.", "In a crystal of molecules, the gap in r²SCAN+rVV10 was typically 35 to 45% narrower than by G₀W₀ in our tests."], "caution": "Some of these results are doubtful; see the notes after them.", "values": {"formation_energy_eV_per_atom": -0.279, "energy_above_hull_meV_per_atom": 297, "cohesive_energy_eV_per_atom": 5.12, "band_gap_eV": 3.62, "gap_is_direct": false, "least_direct_gap_eV": 3.67, "density_g_per_cm3": 1.57, "volume_Å3_per_atom": 10.28, "magnetic_order": "none", "covalent_groups_of_non_metals_per_formula_unit": {"C16H12FNO5S": 1}, "dimensions_of_bonding": 0, "is_polar": false, "nearest_neighbours_Å": {"C–H": 1.08, "C–N": 1.16, "C–O": 1.21, "C–F": 1.34, "C–C": 1.38, "O–S": 1.43}, "neighbours": {"C1": "2 H at 1.09 Å (110° apart), 1 C at 1.50 Å and 1 S at 1.78 Å (C–C–S 112°)", "C2 and C5": "3 C at 1.39 to 1.50 Å", "C3 and C13": "2 C at 1.38 to 1.40 Å and 1 O at 1.39 Å", "C4": "1 N at 1.16 Å and 1 C at 1.42 Å (N–C–C 179°)", "C6, C7, C8, C9, C10, C11 and C15": "1 H at 1.08 to 1.09 Å and 2 C at 1.38 to 1.40 Å (C–C–C 119 to 121°)", "C12": "2 O at 1.21 and 1.36 Å and 1 C at 1.49 Å", "C14": "1 F at 1.34 Å and 2 C at 1.38 and 1.39 Å", "C16": "3 H at 1.09 Å and 1 C at 1.49 Å", "H1, H2, H3, H4, H5, H6, H7, H8, H9, H10, H11 and H12": "1 C at 1.08 to 1.09 Å", "O1": "1 C at 1.39 Å and 1 S at 1.63 Å (C–O–S 122°)", "O2": "1 C at 1.21 Å", "O3 and O4": "1 S at 1.43 Å", "O5": "2 C at 1.36 and 1.39 Å (119° apart)", "N": "1 C at 1.16 Å", "S": "3 O (2 at 1.43 and 1 at 1.63 Å, the nearest two 120° apart) and 1 C at 1.78 Å", "F": "1 C at 1.34 Å"}, "lowest_mixture_of_other_formulas": [{"formula": "C", "share_of_atoms": 0.431}, {"formula": "H2O", "space_group": "R-3", "share_of_atoms": 0.292, "formation_energy_eV_per_atom": -1.067, "structure_is_from": "the Materials Project"}, {"formula": "NH4HCO3", "space_group": "Pccn", "share_of_atoms": 0.139, "formation_energy_eV_per_atom": -0.965, "structure_is_from": "the Materials Project"}, {"formula": "NH4HF2", "space_group": "Pmna", "share_of_atoms": 0.111, "formation_energy_eV_per_atom": -1.183, "structure_is_from": "the Materials Project"}, {"formula": "S", "share_of_atoms": 0.028}], "energy_above_that_mixture_meV_per_atom": 297}, "structure": {"cell": {"a": 7.941, "b": 8.875, "c": 11.246, "alpha": 91.39, "beta": 71.61, "gamma": 80.84}, "sites": [["C", "2i", 0.0593, 0.2587, 0.3914], ["C", "2i", -0.0232, 0.3565, 0.862], ["C", "2i", 0.0452, 0.4383, 0.7577], ["C", "2i", 0.194, 0.6873, 0.1155], ["C", "2i", 0.1636, 0.1192, 0.4246], ["C", "2i", 0.0784, 0.3195, 0.9421], ["C", "2i", 0.2045, 0.9809, 0.3517], ["C", "2i", 0.2117, 0.1256, 0.5334], ["C", "2i", 0.2104, 0.4844, 0.7328], ["C", "2i", 0.2888, 0.8493, 0.3884], ["C", "2i", 0.244, 0.3657, 0.9175], ["C", "2i", 0.2572, 0.9507, 0.7839], ["C", "2i", 0.2931, 0.9948, 0.5712], ["C", "2i", 0.3303, 0.8574, 0.4984], ["C", "2i", 0.3088, 0.4486, 0.8143], ["C", "2i", 0.3473, 0.9627, 0.8807], ["H", "2i", 0.0047, 0.7704, 0.6769], ["H", "2i", 0.0416, 0.6777, 0.5256], ["H", "2i", 0.0251, 0.2564, 0.023], ["H", "2i", 0.168, 0.9751, 0.2668], ["H", "2i", 0.1871, 0.2324, 0.5893], ["H", "2i", 0.2634, 0.5429, 0.6493], ["H", "2i", 0.3223, 0.7408, 0.3329], ["H", "2i", 0.2466, -0.0182, 0.9737], ["H", "2i", 0.3236, 0.3377, 0.9788], ["H", "2i", 0.4354, 0.8532, 0.8767], ["H", "2i", 0.4381, 0.4847, 0.7964], ["H", "2i", 0.5707, -0.0521, 0.1368], ["O", "2i", -0.0473, 0.4561, 0.6711], ["O", "2i", 0.1211, 0.8995, 0.796], ["O", "2i", 0.2982, 0.3449, 0.1935], ["O", "2i", 0.2868, 0.4423, 0.4054], ["O", "2i", 0.3512, 1.0046, 0.6746], ["N", "2i", 0.3332, 0.7229, 0.0981], ["S", "2i", 0.1983, 0.3933, 0.3224], ["F", "2i", 0.4104, 0.7316, 0.5362]], "relaxed_in": "r²SCAN+rVV10", "before_relaxation": {"source": "a measured one from the Crystallography Open Database", "space_group": "P-1", "cell": {"a": 8.087, "b": 8.59, "c": 11.637, "alpha": 87.86, "beta": 79.18, "gamma": 79.19}, "sites": [["C", "2i", 0.0311, 0.2649, 0.3992], ["C", "2i", 0.0475, 0.3506, 0.8651], ["C", "2i", 0.1031, 0.426, 0.7602], ["C", "2i", 0.1128, 0.7029, 0.1168], ["C", "2i", 0.1481, 0.1156, 0.4272], ["C", "2i", 0.1516, 0.3296, 0.9502], ["C", "2i", 0.1854, 0.9867, 0.3534], ["C", "2i", 0.2153, 0.1073, 0.5296], ["C", "2i", 0.2591, 0.473, 0.7368], ["C", "2i", 0.2861, 0.8458, 0.3818], ["C", "2i", 0.3061, 0.3788, 0.9278], ["C", "2i", 0.3082, 0.9259, 0.7622], ["C", "2i", 0.3148, 0.9669, 0.5581], ["C", "2i", 0.3474, 0.8393, 0.4849], ["C", "2i", 0.361, 0.4518, 0.8218], ["C", "2i", 0.4126, 0.9337, 0.8537], ["H", "2i", 0.0432, 0.7611, 0.6532], ["H", "2i", 0.0435, 0.6905, 0.5277], ["H", "2i", 0.1151, 0.2815, 0.0231], ["H", "2i", 0.1419, 0.994, 0.2826], ["H", "2i", 0.193, 0.1969, 0.5793], ["H", "2i", 0.2969, 0.5194, 0.6634], ["H", "2i", 0.312, 0.7567, 0.3314], ["H", "2i", 0.3512, 0.0142, 0.9117], ["H", "2i", 0.3771, 0.3631, 0.9853], ["H", "2i", 0.4326, 0.8303, 0.8923], ["H", "2i", 0.4677, 0.4867, 0.8079], ["H", "2i", 0.4774, 0.0383, 0.1826], ["O", "2i", 0.0012, 0.4383, 0.673], ["O", "2i", 0.1683, 0.8949, 0.7749], ["O", "2i", 0.2266, 0.3616, 0.2134], ["O", "2i", 0.2472, 0.4585, 0.4067], ["O", "2i", 0.3947, 0.9609, 0.6557], ["N", "2i", 0.2405, 0.7468, 0.1044], ["S", "2i", 0.1488, 0.4087, 0.3306], ["F", "2i", 0.4447, 0.7027, 0.5146]]}}, "measured": ["The calculation began from the structure of COD 1542309 (Maji et al., Chem. Sci., 2016, doi:10.1039/C5SC04060D)."], "notes_on_the_results": {"notes": ["The crystal's relaxation moved far from the starting structure.", "Its volume ends 5% smaller than in the measured structure from which it began. The calculation leaves out thermal and zero-point expansion.", "The strongest bonds, judged by their lengths, form separate C₁₆H₁₂O₅NSF groups, and the shortest contact between those is H–O at 2.24 Å. Between atoms other than H it is O–F at 2.91 Å.", "Started from a learned potential's guess instead, DFT ends with 72 of the 72 atoms over 0.15 Å from the places that are given, by up to 1.08 Å for H, in a cell that is strained by up to 15%. That is 44 meV lower for all 72 atoms together, though on another k-mesh.", "No moments survive from a start with parallel spins.", "The band gap is indirect, from the zone-boundary point k = (0, 0.5, 0) to the zone-boundary point k = (0.5, 0, 0.5). The least direct gap lies at a point near k = (0.33, −0.04, 0.4). Here k is in the reciprocal axes of the conventional cell."]}, "run_times": {"relaxation_and_ground_state": ["The learned potential PET-MAD, first guess at the structure, which DFT may not use (72 atoms): 1.8 min on 4 vCPUs (AMD EPYC).", "r²SCAN+rVV10 single point, 2 runs (72 atoms, 12 k-points, spin-polarised): 11 to 16 s each on 16 vCPUs (AMD EPYC).", "r²SCAN+rVV10 relaxation, 7 runs (72 atoms): from 7 s (12 k-points, 2 steps) to 85 s (18 k-points, 13 steps) on 16 vCPUs, summing to 5.4 min.", "r²SCAN+rVV10 single point with band energies, 2 runs (72 atoms, 18 k-points): 25 s (bands at 95 k-points) and 52 s (bands at 44 k-points) on 16 vCPUs.", "Together these used 2.0 vCPU-hours."]}}